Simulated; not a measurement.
{"formula": "RbMoO3(IO3)", "space_group": "Pna2_1", "property": "refractive index and optical absorption", "method": {"name": "r²SCAN by independent particles, moved to HSE06's gap, without excitons, local fields, phonons or spin–orbit coupling", "program": "dft", "known_error": "In our tests on 54 crystals with direct gaps over 1.2 eV, it missed the refractive index measured below the gap by 3% on average, while Abbe numbers were about a quarter too high, and absorption near the edge was often only half the measured."}, "notes": ["If p, d or f levels of I form a band edge, spin–orbit coupling mixes them, which can brighten a weak or forbidden transition, though not one that parity forbids, and can shrink the spread between polarisations.", "The onsets share the error of HSE06's gap. In our tests on 25 oxides of early transition metals to which it gave 2 to 4 eV, HSE06 missed the measured gap, mostly an edge of absorption, by 0.4 eV on average, and was usually too wide.", "The remaining notes are on the crystal's structure and ground state.", "The gap in r²SCAN is typically 20 to 30% too narrow, by our tests."], "values": {"refractive_index_at_long_wavelengths": 2.02, "electronic_permittivity": 4.06, "refractive_index_at_589_nm": 2.08, "refractive_index_at_589_nm_by_polarisation": {"along a": 2.15, "along b": 2.05, "along c": 2.05}, "birefringence_at_long_wavelengths": 0.093, "birefringence_at_589_nm": 0.099, "abbe_number": 20, "onset_of_direct_absorption_at_1_per_μm_eV": 3.83, "onset_above_band_gap_eV": 0.07, "onset_of_direct_absorption_at_10_per_μm_eV": 4.36, "direct_absorption_at_589_nm_per_μm": 0, "efficiency_of_an_ideal_solar_cell_0.5_μm_thick_by_direct_absorption_percent": 0.2}, "structure": {"cell": {"a": 7.744, "b": 10.315, "c": 7.38}, "sites": [["Rb", "4a", 0.0198, 0.1193, 0], ["Mo", "4a", 0.0073, 0.4697, 0.2326], ["I", "4a", 0.2219, 0.7407, 0.0678], ["O", "4a", 0.0611, 0.5183, 0.9744], ["O", "4a", 0.0717, 0.1556, 0.5623], ["O", "4a", 0.1319, 0.6516, 0.6687], ["O", "4a", 0.1359, 0.6596, 0.2705], ["O", "4a", 0.2016, 0.3916, 0.2653], ["O", "4a", 0.2193, 0.39, 0.684]], "relaxed_in": "r²SCAN", "starting_structure": "a measured one from the Crystallography Open Database"}, "ground_state": {"method": "r²SCAN", "program": "dft", "energy_above_hull_meV_per_atom": 0, "magnetic_order": "none"}, "notes_on_the_results": {"notes": ["Every transition is moved up by 0.93 eV, which makes the least direct gap 3.77 eV, as in HSE06. That is also its band gap, to within 0.02 eV.", "The transition across r²SCAN's least direct gap, at Γ, is weak: its Kane energy 2|p|²/m is 0.03 eV, as a mean over polarisations (0.00 along a, 0.08 along b and 0.00 along c). The first transition at that point whose mean Kane energy is 1 eV or more lies 0.81 eV higher.", "Some polarisation reaches 1 per μm at 3.81 eV, and at 3.96 eV all of them do, a spread of 0.15 eV. By axis, it is first reached at 3.96 eV along a, 3.82 eV along b and 3.81 eV along c.", "Up to 11 eV, the mean ε₂, smoothed by 0.1 eV, has peaks of 4.3 at 5.0 eV, 4.8 at 6.2 eV and 4.1 at 7.6 eV."]}, "run_times": {"this_property": ["HSE06 single point with band energies (36 atoms, 3×3×3 k-mesh, bands at 8 k-points): 61 s on 32 vCPUs (AMD EPYC).", "r²SCAN single point with independent-particle optics (36 atoms, 36 k-points, 18-point k-mesh for the optics, 292 bands, k·p interpolation between the k-points): 3.8 min on 4 vCPUs (AMD EPYC).", "r²SCAN single point with independent-particle optics (36 atoms, 36 k-points, 1 k-point for the optics, 80 empty bands): 41 s on 16 vCPUs (AMD EPYC).", "Together these used 59 vCPU-minutes."]}}